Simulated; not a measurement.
{"material": "amorphous Be₀.₇Zr₀.₃O₁.₃ on GaN", "family": "amorphous insulators on GaN and silicon carbide", "design": {"channel": "GaN", "host": "Be", "guest": "Zr", "share": 0.3, "nitrogen": 0}, "what": "one periodic stack of amorphous Be₀.₇Zr₀.₃O₁.₃ and GaN(0001), with two interfaces", "formula": "Be40Ga120Zr17H18N120O83", "method": "Quenched from the melt with the learned potential PET-MAD, and partly relaxed in r²SCAN with the channel's inner planes held. The barriers use this stack's line-up, HSE06 edges for the channel, and dielectric-dependent PBE0 edges for the vibrating glass. The channel is two mirrored halves, whose backs are capped with hydrogen and face each other across a gap.", "check_against_measurements": {"summary": "Barriers for holes were compared with 18 photoemission values from three groups, mostly of simple oxides on GaN. A change of insulator within one group's values was 0.63 eV off, against 1.03 eV for predicting no change, but among the metal oxides alone it was hardly better than predicting no change. Barriers for electrons failed the same check (1.6 eV off, no better than no change), and oxynitrides, the interface's own dipole and the other properties are unchecked.", "properties": {"barrier for holes": {"bar": "missed, with an error in a change of 0.63 eV, where 0.5 was allowed and predicting no change gives 1.03", "least_change_taken_as_resolved": "0.65 eV"}}, "failed": {"barrier for electrons": "an error in a change of 1.63 eV, against a bar of 0.50 and 1.60 for predicting no change"}}, "known_limit": "Against 12 measured cases on GaN and SiC, ten of this method's conduction edges were within about 0.8 eV, as often high as low. MgO's was about 3 eV too low, and that of an oxide of Al and Ti 1.5 eV too high. So a change in the barrier for electrons between insulators was no better than predicting none.", "caveats": ["By our own rule, a cell is partly crystallised if its cations' strongest Bragg peak is over half a perfect crystal's. Glassy ones have 0.15 to 0.4 of it, and some lie between.", "The hybrid's gaps of these glasses can miss those of real films by about 2 eV either way. Silica's is 9.9 eV against a measured 8.9 (Afanas'ev and Stesmans, 2000), and MgO's barriers on GaN are 2.3 eV for holes and 0.1 for electrons, against a measured 1.2 and 2.8 (Supardan and colleagues, 2019)."], "quench_ps": 15.0, "partly_crystallised": false, "strongest_bragg_peak_of_the_cations": 0.132, "barriers_ev": {"electrons": 1.876, "holes": 1.52}, "r2scan_gap_at_one_k_point_ev": 2.399, "largest_force_left_ev_angstrom": 0.069, "structure_from_learned_potential": {"lattice_angstrom": [[9.567, 5.524, 0.0], [-9.567, 5.524, 0.0], [0.0, 0.0, 44.297]], "sites_fractional": [["Ga", 0.0001, 0.504, 0.633], ["Ga", 0.1646, 0.8336, 0.6293], ["Ga", 0.004, 0.0125, 0.6367], ["Ga", 0.1595, 0.3377, 0.6327], ["Ga", 0.3338, 0.6695, 0.6345], ["Ga", 0.3304, 0.163, 0.6324], ["Ga", 0.5035, 0.5077, 0.6334], ["Ga", 0.6757, 0.8399, 0.6338], ["Ga", 0.4962, 0.9996, 0.6331], ["Ga", 0.6709, 0.3335, 0.6351], ["Ga", 0.8329, 0.6673, 0.6338], ["Ga", 0.8292, 0.1673, 0.634], ["N", 0.1681, 0.666, 0.6179], ["N", 0.3327, 0.0, 0.6166], ["N", 0.1686, 0.1738, 0.6193], ["N", 0.3327, 0.5022, 0.6199], ["N", 0.5035, 0.8338, 0.6204], ["N", 0.5023, 0.3361, 0.6216], ["N", 0.6692, 0.6708, 0.6184], ["N", 0.8374, 0.0062, 0.6188], ["N", 0.6625, 0.1657, 0.619], ["N", 0.8335, 0.5024, 0.619], ["N", 0.9968, 0.8397, 0.6205], ["N", 0.9921, 0.3347, 0.6182], ["Ga", 0.167, 0.6657, 0.5743], ["Ga", 0.3341, 0.0004, 0.5737], ["Ga", 0.1662, 0.1669, 0.5752], ["Ga", 0.3332, 0.5003, 0.5752], ["Ga", 0.5007, 0.8332, 0.5755], ["Ga", 0.5008, 0.3338, 0.5758], ["Ga", 0.6673, 0.6676, 0.5748], ["Ga", 0.8344, 0.0011, 0.5752], ["Ga", 0.6664, 0.1666, 0.5751], ["Ga", 0.8333, 0.5001, 0.575], ["Ga", 0.9984, 0.8347, 0.5754], ["Ga", 0.9983, 0.3331, 0.5746], ["N", 0.0, 0.5, 0.5603], ["N", 0.1667, 0.8333, 0.5603], ["N", 0.0, 0.0, 0.5603], ["N", 0.1667, 0.3333, 0.5603], ["N", 0.3333, 0.6667, 0.5603], ["N", 0.3333, 0.1667, 0.5603], ["N", 0.5, 0.5, 0.5603], ["N", 0.6667, 0.8333, 0.5603], ["N", 0.5, 0.0, 0.5603], ["N", 0.6667, 0.3333, 0.5603], ["N", 0.8333, 0.6667, 0.5603], ["N", 0.8333, 0.1667, 0.5603], ["Ga", 0.0, 0.5, 0.5161], ["Ga", 0.1667, 0.8333, 0.5161], ["Ga", 0.0, 0.0, 0.5161], ["Ga", 0.1667, 0.3333, 0.5161], ["Ga", 0.3333, 0.6667, 0.5161], ["Ga", 0.3333, 0.1667, 0.5161], ["Ga", 0.5, 0.5, 0.5161], ["Ga", 0.6667, 0.8333, 0.5161], ["Ga", 0.5, 0.0, 0.5161], ["Ga", 0.6667, 0.3333, 0.5161], ["Ga", 0.8333, 0.6667, 0.5161], ["Ga", 0.8333, 0.1667, 0.5161], ["N", 0.1667, 0.6667, 0.5017], ["N", 0.3333, 1.0, 0.5017], ["N", 0.1667, 0.1667, 0.5017], ["N", 0.3333, 0.5, 0.5017], ["N", 0.5, 0.8333, 0.5017], ["N", 0.5, 0.3333, 0.5017], ["N", 0.6667, 0.6667, 0.5017], ["N", 0.8333, 1.0, 0.5017], ["N", 0.6667, 0.1667, 0.5017], ["N", 0.8333, 0.5, 0.5017], ["N", 0.0, 0.8333, 0.5017], ["N", 1.0, 0.3333, 0.5017], ["Ga", 0.1667, 0.6667, 0.4575], ["Ga", 0.3333, 1.0, 0.4575], ["Ga", 0.1667, 0.1667, 0.4575], ["Ga", 0.3333, 0.5, 0.4575], ["Ga", 0.5, 0.8333, 0.4575], ["Ga", 0.5, 0.3333, 0.4575], ["Ga", 0.6667, 0.6667, 0.4575], ["Ga", 0.8333, 1.0, 0.4575], ["Ga", 0.6667, 0.1667, 0.4575], ["Ga", 0.8333, 0.5, 0.4575], ["Ga", 0.0, 0.8333, 0.4575], ["Ga", 1.0, 0.3333, 0.4575], ["N", 0.0, 0.5, 0.4431], ["N", 0.1667, 0.8333, 0.4431], ["N", 0.0, 0.0, 0.4431], ["N", 0.1667, 0.3333, 0.4431], ["N", 0.3333, 0.6667, 0.4431], ["N", 0.3333, 0.1667, 0.4431], ["N", 0.5, 0.5, 0.4431], ["N", 0.6667, 0.8333, 0.4431], ["N", 0.5, 0.0, 0.4431], ["N", 0.6667, 0.3333, 0.4431], ["N", 0.8333, 0.6667, 0.4431], ["N", 0.8333, 0.1667, 0.4431], ["Ga", 0.0, 0.5, 0.3989], ["Ga", 0.1667, 0.8333, 0.3989], ["Ga", 0.0, 0.0, 0.3989], ["Ga", 0.1667, 0.3333, 0.3989], ["Ga", 0.3333, 0.6667, 0.3989], ["Ga", 0.3333, 0.1667, 0.3989], ["Ga", 0.5, 0.5, 0.3989], ["Ga", 0.6667, 0.8333, 0.3989], ["Ga", 0.5, 0.0, 0.3989], ["Ga", 0.6667, 0.3333, 0.3989], ["Ga", 0.8333, 0.6667, 0.3989], ["Ga", 0.8333, 0.1667, 0.3989], ["N", 0.1667, 0.6667, 0.3844], ["N", 0.3333, 1.0, 0.3844], ["N", 0.1667, 0.1667, 0.3844], ["N", 0.3333, 0.5, 0.3844], ["N", 0.5, 0.8333, 0.3844], ["N", 0.5, 0.3333, 0.3844], ["N", 0.6667, 0.6667, 0.3844], ["N", 0.8333, 1.0, 0.3844], ["N", 0.6667, 0.1667, 0.3844], ["N", 0.8333, 0.5, 0.3844], ["N", 0.0, 0.8333, 0.3844], ["N", 1.0, 0.3333, 0.3844], ["H", 0.3333, 1.0, 0.3614], ["H", 0.1667, 0.1667, 0.3614], ["H", 0.3333, 0.5, 0.3614], ["H", 0.5, 0.8333, 0.3614], ["H", 0.6667, 0.6667, 0.3614], ["H", 0.6667, 0.1667, 0.3614], ["H", 0.8333, 0.5, 0.3614], ["H", 0.0, 0.8333, 0.3614], ["H", 1.0, 0.3333, 0.3614], ["Ga", 0.9999, 0.4973, 0.0033], ["Ga", 0.1666, 0.826, 0.0004], ["Ga", 0.0166, 0.0025, 0.994], ["Ga", 0.1644, 0.3314, 0.9995], ["Ga", 0.3336, 0.6675, 0.0001], ["Ga", 0.3401, 0.1659, 0.0011], ["Ga", 0.5001, 0.5031, 0.9988], ["Ga", 0.6696, 0.8331, 0.0022], ["Ga", 0.5005, 0.9932, 0.0001], ["Ga", 0.6692, 0.3321, 0.0007], ["Ga", 0.8266, 0.6624, 0.998], ["Ga", 0.8335, 0.1649, 0.0017], ["N", 0.1681, 0.6638, 0.0157], ["N", 0.3325, 0.9934, 0.0147], ["N", 0.1712, 0.1665, 0.0131], ["N", 0.3311, 0.4981, 0.0137], ["N", 0.5002, 0.8317, 0.016], ["N", 0.5036, 0.3381, 0.0142], ["N", 0.6658, 0.6654, 0.0154], ["N", 0.8446, 0.0, 0.0124], ["N", 0.665, 0.1625, 0.0152], ["N", 0.8326, 0.5002, 0.0144], ["N", 0.9989, 0.8307, 0.0116], ["N", 0.9993, 0.3299, 0.0158], ["Ga", 0.1678, 0.667, 0.0593], ["Ga", 0.3334, 0.9988, 0.0586], ["Ga", 0.1664, 0.166, 0.0578], ["Ga", 0.3333, 0.4999, 0.058], ["Ga", 0.4997, 0.8334, 0.0592], ["Ga", 0.5006, 0.3348, 0.0584], ["Ga", 0.6664, 0.6659, 0.0588], ["Ga", 0.836, 1.0, 0.0577], ["Ga", 0.666, 0.1658, 0.0589], ["Ga", 0.8327, 0.5005, 0.0586], ["Ga", 0.9993, 0.8335, 0.0572], ["Ga", 0.0003, 0.3327, 0.0593], ["N", 0.0, 0.5, 0.0731], ["N", 0.1667, 0.8333, 0.0731], ["N", 0.0, 0.0, 0.0731], ["N", 0.1667, 0.3333, 0.0731], ["N", 0.3333, 0.6667, 0.0731], ["N", 0.3333, 0.1667, 0.0731], ["N", 0.5, 0.5, 0.0731], ["N", 0.6667, 0.8333, 0.0731], ["N", 0.5, 0.0, 0.0731], ["N", 0.6667, 0.3333, 0.0731], ["N", 0.8333, 0.6667, 0.0731], ["N", 0.8333, 0.1667, 0.0731], ["Ga", 0.0, 0.5, 0.1173], ["Ga", 0.1667, 0.8333, 0.1173], ["Ga", 0.0, 0.0, 0.1173], ["Ga", 0.1667, 0.3333, 0.1173], ["Ga", 0.3333, 0.6667, 0.1173], ["Ga", 0.3333, 0.1667, 0.1173], ["Ga", 0.5, 0.5, 0.1173], ["Ga", 0.6667, 0.8333, 0.1173], ["Ga", 0.5, 0.0, 0.1173], ["Ga", 0.6667, 0.3333, 0.1173], ["Ga", 0.8333, 0.6667, 0.1173], ["Ga", 0.8333, 0.1667, 0.1173], ["N", 0.1667, 0.6667, 0.1317], ["N", 0.3333, 1.0, 0.1317], ["N", 0.1667, 0.1667, 0.1317], ["N", 0.3333, 0.5, 0.1317], ["N", 0.5, 0.8333, 0.1317], ["N", 0.5, 0.3333, 0.1317], ["N", 0.6667, 0.6667, 0.1317], ["N", 0.8333, 1.0, 0.1317], ["N", 0.6667, 0.1667, 0.1317], ["N", 0.8333, 0.5, 0.1317], ["N", 0.0, 0.8333, 0.1317], ["N", 1.0, 0.3333, 0.1317], ["Ga", 0.1667, 0.6667, 0.1759], ["Ga", 0.3333, 1.0, 0.1759], ["Ga", 0.1667, 0.1667, 0.1759], ["Ga", 0.3333, 0.5, 0.1759], ["Ga", 0.5, 0.8333, 0.1759], ["Ga", 0.5, 0.3333, 0.1759], ["Ga", 0.6667, 0.6667, 0.1759], ["Ga", 0.8333, 1.0, 0.1759], ["Ga", 0.6667, 0.1667, 0.1759], ["Ga", 0.8333, 0.5, 0.1759], ["Ga", 0.0, 0.8333, 0.1759], ["Ga", 1.0, 0.3333, 0.1759], ["N", 0.0, 0.5, 0.1903], ["N", 0.1667, 0.8333, 0.1903], ["N", 0.0, 0.0, 0.1903], ["N", 0.1667, 0.3333, 0.1903], ["N", 0.3333, 0.6667, 0.1903], ["N", 0.3333, 0.1667, 0.1903], ["N", 0.5, 0.5, 0.1903], ["N", 0.6667, 0.8333, 0.1903], ["N", 0.5, 0.0, 0.1903], ["N", 0.6667, 0.3333, 0.1903], ["N", 0.8333, 0.6667, 0.1903], ["N", 0.8333, 0.1667, 0.1903], ["Ga", 0.0, 0.5, 0.2345], ["Ga", 0.1667, 0.8333, 0.2345], ["Ga", 0.0, 0.0, 0.2345], ["Ga", 0.1667, 0.3333, 0.2345], ["Ga", 0.3333, 0.6667, 0.2345], ["Ga", 0.3333, 0.1667, 0.2345], ["Ga", 0.5, 0.5, 0.2345], ["Ga", 0.6667, 0.8333, 0.2345], ["Ga", 0.5, 0.0, 0.2345], ["Ga", 0.6667, 0.3333, 0.2345], ["Ga", 0.8333, 0.6667, 0.2345], ["Ga", 0.8333, 0.1667, 0.2345], ["N", 0.1667, 0.6667, 0.249], ["N", 0.3333, 1.0, 0.249], ["N", 0.1667, 0.1667, 0.249], ["N", 0.3333, 0.5, 0.249], ["N", 0.5, 0.8333, 0.249], ["N", 0.5, 0.3333, 0.249], ["N", 0.6667, 0.6667, 0.249], ["N", 0.8333, 1.0, 0.249], ["N", 0.6667, 0.1667, 0.249], ["N", 0.8333, 0.5, 0.249], ["N", 0.0, 0.8333, 0.249], ["N", 1.0, 0.3333, 0.249], ["H", 0.3333, 1.0, 0.272], ["H", 0.1667, 0.1667, 0.272], ["H", 0.3333, 0.5, 0.272], ["H", 0.5, 0.8333, 0.272], ["H", 0.6667, 0.6667, 0.272], ["H", 0.6667, 0.1667, 0.272], ["H", 0.8333, 0.5, 0.272], ["H", 0.0, 0.8333, 0.272], ["H", 1.0, 0.3333, 0.272], ["Zr", 0.0793, 0.4351, 0.8151], ["O", 0.1448, 0.3665, 0.9048], ["O", 0.2149, 0.3689, 0.8403], ["O", 0.3052, 0.2601, 0.921], ["O", 0.617, 0.0908, 0.7233], ["O", 0.9808, 0.8756, 0.7471], ["O", 0.2667, 0.5289, 0.7856], ["Be", 0.7505, 0.2256, 0.695], ["O", 0.8163, 0.161, 0.7691], ["O", 0.8427, 0.33, 0.7222], ["Zr", 0.7144, 0.9907, 0.9316], ["O", 0.8681, 0.1669, 0.9015], ["Be", 0.4943, 0.6847, 0.9539], ["Zr", 0.8302, 0.4034, 0.8684], ["O", 0.5466, 0.1087, 0.8183], ["O", 0.0093, 0.0712, 0.6769], ["Be", 0.5187, 0.1481, 0.7336], ["O", 0.5428, 0.7464, 0.7787], ["O", 0.0988, 0.0994, 0.8379], ["O", 0.6712, 0.4762, 0.7389], ["O", 0.3205, 0.6648, 0.6773], ["Be", 0.1956, 0.2484, 0.816], ["Be", 0.1217, 0.2264, 0.692], ["Be", 0.0767, 0.5577, 0.7488], ["O", 0.7343, 0.8496, 0.6743], ["Zr", 0.5883, 0.6064, 0.7558], ["Be", 0.9962, 0.9782, 0.9218], ["O", 0.0014, 0.4344, 0.7718], ["Be", 0.0022, 0.952, 0.859], ["Zr", 0.1785, 0.8913, 0.7568], ["Be", 0.1005, 0.6313, 0.9451], ["O", 0.1842, 0.6623, 0.8221], ["O", 0.6914, 0.6879, 0.911], ["O", 0.5121, 0.0098, 0.9566], ["O", 0.5028, 0.5474, 0.9575], ["O", 0.4522, 0.831, 0.8306], ["O", 0.0158, 0.5244, 0.6755], ["Be", 0.5256, 0.3364, 0.7441], ["Be", 0.9051, 0.7768, 0.7741], ["Be", 0.6928, 0.6844, 0.6855], ["Zr", 0.0244, 0.6922, 0.8316], ["Be", 0.2554, 0.9505, 0.8804], ["Be", 0.3523, 0.2189, 0.7775], ["Be", 0.2736, 0.1178, 0.9368], ["O", 0.1324, 0.2586, 0.7845], ["O", 0.1073, 0.0182, 0.9531], ["O", 0.9375, 0.2312, 0.8283], ["O", 0.0257, 0.7775, 0.7926], ["Be", 0.2139, 0.3204, 0.9299], ["Zr", 0.2326, 0.3981, 0.7486], ["Be", 0.4446, 0.369, 0.9064], ["Be", 0.433, 0.6848, 0.7013], ["O", 0.6673, 0.4369, 0.8472], ["Be", 0.5685, 0.9861, 0.8291], ["O", 0.0323, 0.433, 0.8677], ["O", 0.7083, 0.0004, 0.8234], ["O", 0.1139, 0.343, 0.6726], ["O", 0.3372, 0.2214, 0.8138], ["Zr", 0.1817, 0.7041, 0.702], ["Be", 0.3571, 0.7546, 0.8588], ["Be", 0.5327, 0.9642, 0.7007], ["Be", 0.6871, 0.8524, 0.7113], ["O", 0.8543, 0.9289, 0.9375], ["O", 0.8858, 0.9904, 0.7927], ["O", 0.412, 0.5623, 0.7238], ["O", 0.8395, 0.405, 0.9149], ["O", 0.1312, 0.3154, 0.9585], ["Be", 0.1221, 0.886, 0.9385], ["O", 0.4846, 0.2421, 0.715], ["Be", 0.2447, 0.1165, 0.8393], ["O", 0.3565, 0.6897, 0.958], ["O", 0.7161, 0.3298, 0.6756], ["Zr", 0.0304, 0.2173, 0.869], ["Be", 0.6359, 0.5678, 0.9376], ["O", 0.215, 0.0906, 0.7622], ["Be", 0.8832, 0.3096, 0.7552], ["O", 0.6527, 0.2178, 0.8721], ["O", 0.0928, 0.8633, 0.8643], ["Be", 0.1741, 0.5295, 0.8891], ["Be", 0.9868, 0.759, 0.8883], ["Be", 0.4676, 0.0793, 0.7891], ["O", 0.6568, 0.2961, 0.9596], ["O", 0.9805, 0.8137, 0.9191], ["O", 0.4475, 0.4454, 0.877], ["O", 0.4585, 0.9844, 0.6739], ["O", 0.6904, 0.7163, 0.7209], ["O", 0.0099, 0.4966, 0.9622], ["Be", 0.7402, 0.0781, 0.7403], ["Be", 0.856, 0.0328, 0.6875], ["O", 0.3499, 0.9314, 0.7836], ["Zr", 0.3519, 0.8345, 0.9233], ["O", 0.3033, 0.1073, 0.6723], ["O", 0.8904, 0.6188, 0.8729], ["O", 0.4184, 0.3799, 0.7609], ["O", 0.7981, 0.6307, 0.6754], ["Be", 0.8394, 0.1079, 0.8038], ["O", 0.3303, 0.0982, 0.8636], ["O", 0.6247, 0.8262, 0.9623], ["O", 0.8285, 0.1694, 0.9597], ["O", 0.5353, 0.8334, 0.7103], ["O", 0.5403, 0.8777, 0.9088], ["O", 0.2829, 0.9207, 0.7178], ["O", 0.9967, 0.6285, 0.7282], ["O", 0.1414, 0.499, 0.7217], ["O", 0.4959, 0.1965, 0.7667], ["O", 0.6022, 0.4274, 0.9169], ["Be", 0.3089, 0.9738, 0.6827], ["O", 0.9168, 0.4872, 0.8246], ["O", 0.0747, 0.2289, 0.7268], ["O", 0.3004, 0.3151, 0.6988], ["Zr", 0.6658, 0.6012, 0.87], ["O", 0.261, 0.9742, 0.9175], ["O", 0.1751, 0.8281, 0.6701], ["O", 0.5693, 0.6522, 0.8396], ["O", 0.3163, 0.6053, 0.8707], ["Be", 0.3629, 0.219, 0.6963], ["Zr", 0.004, 0.0665, 0.7566], ["Be", 0.7059, 0.3867, 0.9309], ["O", 0.2168, 0.7102, 0.7539], ["Be", 0.4113, 0.4686, 0.6965], ["Be", 0.3497, 0.4898, 0.86], ["Zr", 0.7089, 0.8194, 0.8161], ["O", 0.799, 0.135, 0.6755], ["O", 0.5277, 0.5605, 0.6744], ["Be", 0.8239, 0.7678, 0.933], ["Zr", 0.9667, 0.3296, 0.9327], ["O", 0.7538, 0.6979, 0.7848], ["O", 0.7821, 0.6442, 0.9577], ["Zr", 0.52, 0.2345, 0.8465], ["Zr", 0.3577, 0.741, 0.79], ["O", 0.1574, 0.7854, 0.9584], ["O", 0.8447, 0.8211, 0.8486], ["O", 0.0186, 0.0431, 0.8894], ["O", 0.3847, 0.1554, 0.9619], ["Be", 0.069, 0.4292, 0.691], ["O", 0.3189, 0.8487, 0.8781], ["Be", 0.5191, 0.155, 0.9554], ["O", 0.1623, 0.6294, 0.9145], ["O", 0.8086, 0.0007, 0.7239], ["Zr", 0.8137, 0.4968, 0.7066]]}, "structure_after_r2scan": {"lattice_angstrom": [[9.567, 5.524, 0.0], [-9.567, 5.524, 0.0], [0.0, 0.0, 44.297]], "sites_fractional": [["Ga", 1.0, 0.5033, 0.633], ["Ga", 0.1642, 0.8327, 0.6293], ["Ga", 0.0035, 0.0117, 0.6369], ["Ga", 0.1594, 0.3369, 0.6327], ["Ga", 0.3335, 0.6689, 0.6346], ["Ga", 0.33, 0.1617, 0.6324], ["Ga", 0.5027, 0.5065, 0.6333], ["Ga", 0.6753, 0.8389, 0.6337], ["Ga", 0.496, 0.9989, 0.6331], ["Ga", 0.6709, 0.3331, 0.6348], ["Ga", 0.8321, 0.6664, 0.6338], ["Ga", 0.8287, 0.1664, 0.6339], ["N", 0.1681, 0.6656, 0.6179], ["N", 0.3325, 0.9991, 0.6166], ["N", 0.1683, 0.1729, 0.6193], ["N", 0.3323, 0.5017, 0.6198], ["N", 0.5032, 0.8333, 0.6204], ["N", 0.5018, 0.3352, 0.6215], ["N", 0.6688, 0.6699, 0.6184], ["N", 0.8373, 0.0056, 0.6188], ["N", 0.6624, 0.1651, 0.6189], ["N", 0.8336, 0.5021, 0.6189], ["N", 0.9964, 0.839, 0.6205], ["N", 0.9921, 0.3341, 0.6182], ["Ga", 0.1671, 0.6657, 0.5743], ["Ga", 0.3341, 0.0003, 0.5737], ["Ga", 0.1662, 0.167, 0.5753], ["Ga", 0.3331, 0.5003, 0.5753], ["Ga", 0.5007, 0.8332, 0.5755], ["Ga", 0.5007, 0.3337, 0.5758], ["Ga", 0.6673, 0.6675, 0.5748], ["Ga", 0.8344, 0.001, 0.5752], ["Ga", 0.6664, 0.1665, 0.5751], ["Ga", 0.8335, 0.5003, 0.575], ["Ga", 0.9983, 0.8347, 0.5755], ["Ga", 0.9982, 0.3331, 0.5746], ["N", 0.0, 0.5, 0.5603], ["N", 0.1667, 0.8333, 0.5603], ["N", 0.0, 0.0, 0.5603], ["N", 0.1667, 0.3333, 0.5603], ["N", 0.3333, 0.6667, 0.5603], ["N", 0.3333, 0.1667, 0.5603], ["N", 0.5, 0.5, 0.5603], ["N", 0.6667, 0.8333, 0.5603], ["N", 0.5, 0.0, 0.5603], ["N", 0.6667, 0.3333, 0.5603], ["N", 0.8333, 0.6667, 0.5603], ["N", 0.8333, 0.1667, 0.5603], ["Ga", 0.0, 0.5, 0.5161], ["Ga", 0.1667, 0.8333, 0.5161], ["Ga", 0.0, 0.0, 0.5161], ["Ga", 0.1667, 0.3333, 0.5161], ["Ga", 0.3333, 0.6667, 0.5161], ["Ga", 0.3333, 0.1667, 0.5161], ["Ga", 0.5, 0.5, 0.5161], ["Ga", 0.6667, 0.8333, 0.5161], ["Ga", 0.5, 0.0, 0.5161], ["Ga", 0.6667, 0.3333, 0.5161], ["Ga", 0.8333, 0.6667, 0.5161], ["Ga", 0.8333, 0.1667, 0.5161], ["N", 0.1667, 0.6667, 0.5017], ["N", 0.3333, 1.0, 0.5017], ["N", 0.1667, 0.1667, 0.5017], ["N", 0.3333, 0.5, 0.5017], ["N", 0.5, 0.8333, 0.5017], ["N", 0.5, 0.3333, 0.5017], ["N", 0.6667, 0.6667, 0.5017], ["N", 0.8333, 1.0, 0.5017], ["N", 0.6667, 0.1667, 0.5017], ["N", 0.8333, 0.5, 0.5017], ["N", 0.0, 0.8333, 0.5017], ["N", 1.0, 0.3333, 0.5017], ["Ga", 0.1667, 0.6667, 0.4575], ["Ga", 0.3333, 1.0, 0.4575], ["Ga", 0.1667, 0.1667, 0.4575], ["Ga", 0.3333, 0.5, 0.4575], ["Ga", 0.5, 0.8333, 0.4575], ["Ga", 0.5, 0.3333, 0.4575], ["Ga", 0.6667, 0.6667, 0.4575], ["Ga", 0.8333, 1.0, 0.4575], ["Ga", 0.6667, 0.1667, 0.4575], ["Ga", 0.8333, 0.5, 0.4575], ["Ga", 0.0, 0.8333, 0.4575], ["Ga", 1.0, 0.3333, 0.4575], ["N", 0.0, 0.5, 0.4431], ["N", 0.1667, 0.8333, 0.4431], ["N", 0.0, 0.0, 0.4431], ["N", 0.1667, 0.3333, 0.4431], ["N", 0.3333, 0.6667, 0.4431], ["N", 0.3333, 0.1667, 0.4431], ["N", 0.5, 0.5, 0.4431], ["N", 0.6667, 0.8333, 0.4431], ["N", 0.5, 0.0, 0.4431], ["N", 0.6667, 0.3333, 0.4431], ["N", 0.8333, 0.6667, 0.4431], ["N", 0.8333, 0.1667, 0.4431], ["Ga", 0.0, 0.5, 0.3989], ["Ga", 0.1667, 0.8333, 0.3989], ["Ga", 0.0, 0.0, 0.3989], ["Ga", 0.1667, 0.3333, 0.3989], ["Ga", 0.3333, 0.6667, 0.3989], ["Ga", 0.3333, 0.1667, 0.3989], ["Ga", 0.5, 0.5, 0.3989], ["Ga", 0.6667, 0.8333, 0.3989], ["Ga", 0.5, 0.0, 0.3989], ["Ga", 0.6667, 0.3333, 0.3989], ["Ga", 0.8333, 0.6667, 0.3989], ["Ga", 0.8333, 0.1667, 0.3989], ["N", 0.1667, 0.6667, 0.3844], ["N", 0.3333, 1.0, 0.3844], ["N", 0.1667, 0.1667, 0.3844], ["N", 0.3333, 0.5, 0.3844], ["N", 0.5, 0.8333, 0.3844], ["N", 0.5, 0.3333, 0.3844], ["N", 0.6667, 0.6667, 0.3844], ["N", 0.8333, 1.0, 0.3844], ["N", 0.6667, 0.1667, 0.3844], ["N", 0.8333, 0.5, 0.3844], ["N", 0.0, 0.8333, 0.3844], ["N", 1.0, 0.3333, 0.3844], ["H", 0.3333, 1.0, 0.3614], ["H", 0.1667, 0.1667, 0.3614], ["H", 0.3333, 0.5, 0.3614], ["H", 0.5, 0.8333, 0.3614], ["H", 0.6667, 0.6667, 0.3614], ["H", 0.6667, 0.1667, 0.3614], ["H", 0.8333, 0.5, 0.3614], ["H", 0.0, 0.8333, 0.3614], ["H", 1.0, 0.3333, 0.3614], ["Ga", 0.9999, 0.4972, 0.0031], ["Ga", 0.1662, 0.8257, 0.0003], ["Ga", 0.016, 0.0024, 0.9941], ["Ga", 0.1639, 0.3309, 0.9994], ["Ga", 0.3335, 0.6674, 0.9999], ["Ga", 0.34, 0.1661, 0.0012], ["Ga", 0.4998, 0.5033, 0.9986], ["Ga", 0.6693, 0.8333, 0.0021], ["Ga", 0.5, 0.993, 0.9999], ["Ga", 0.6691, 0.3321, 0.0007], ["Ga", 0.826, 0.662, 0.998], ["Ga", 0.8329, 0.1645, 0.0015], ["N", 0.1681, 0.6638, 0.0156], ["N", 0.3322, 0.9932, 0.0146], ["N", 0.1712, 0.1663, 0.0131], ["N", 0.3309, 0.4981, 0.0135], ["N", 0.5, 0.8318, 0.016], ["N", 0.5039, 0.3386, 0.0141], ["N", 0.6655, 0.6654, 0.0153], ["N", 0.8443, 0.0001, 0.0124], ["N", 0.6647, 0.1623, 0.0151], ["N", 0.8328, 0.5001, 0.0144], ["N", 0.9987, 0.8305, 0.0116], ["N", 0.9988, 0.3296, 0.0157], ["Ga", 0.1678, 0.667, 0.0592], ["Ga", 0.3334, 0.9986, 0.0585], ["Ga", 0.1664, 0.1661, 0.0578], ["Ga", 0.3332, 0.4998, 0.0579], ["Ga", 0.4996, 0.8335, 0.0591], ["Ga", 0.5007, 0.3351, 0.0583], ["Ga", 0.6663, 0.6659, 0.0587], ["Ga", 0.836, 0.0, 0.0576], ["Ga", 0.6659, 0.1657, 0.0588], ["Ga", 0.8327, 0.5005, 0.0586], ["Ga", 0.9992, 0.8334, 0.0572], ["Ga", 0.0002, 0.3327, 0.0592], ["N", 0.0, 0.5, 0.0731], ["N", 0.1667, 0.8333, 0.0731], ["N", 0.0, 0.0, 0.0731], ["N", 0.1667, 0.3333, 0.0731], ["N", 0.3333, 0.6667, 0.0731], ["N", 0.3333, 0.1667, 0.0731], ["N", 0.5, 0.5, 0.0731], ["N", 0.6667, 0.8333, 0.0731], ["N", 0.5, 0.0, 0.0731], ["N", 0.6667, 0.3333, 0.0731], ["N", 0.8333, 0.6667, 0.0731], ["N", 0.8333, 0.1667, 0.0731], ["Ga", 0.0, 0.5, 0.1173], ["Ga", 0.1667, 0.8333, 0.1173], ["Ga", 0.0, 0.0, 0.1173], ["Ga", 0.1667, 0.3333, 0.1173], ["Ga", 0.3333, 0.6667, 0.1173], ["Ga", 0.3333, 0.1667, 0.1173], ["Ga", 0.5, 0.5, 0.1173], ["Ga", 0.6667, 0.8333, 0.1173], ["Ga", 0.5, 0.0, 0.1173], ["Ga", 0.6667, 0.3333, 0.1173], ["Ga", 0.8333, 0.6667, 0.1173], ["Ga", 0.8333, 0.1667, 0.1173], ["N", 0.1667, 0.6667, 0.1317], ["N", 0.3333, 1.0, 0.1317], ["N", 0.1667, 0.1667, 0.1317], ["N", 0.3333, 0.5, 0.1317], ["N", 0.5, 0.8333, 0.1317], ["N", 0.5, 0.3333, 0.1317], ["N", 0.6667, 0.6667, 0.1317], ["N", 0.8333, 1.0, 0.1317], ["N", 0.6667, 0.1667, 0.1317], ["N", 0.8333, 0.5, 0.1317], ["N", 0.0, 0.8333, 0.1317], ["N", 1.0, 0.3333, 0.1317], ["Ga", 0.1667, 0.6667, 0.1759], ["Ga", 0.3333, 1.0, 0.1759], ["Ga", 0.1667, 0.1667, 0.1759], ["Ga", 0.3333, 0.5, 0.1759], ["Ga", 0.5, 0.8333, 0.1759], ["Ga", 0.5, 0.3333, 0.1759], ["Ga", 0.6667, 0.6667, 0.1759], ["Ga", 0.8333, 1.0, 0.1759], ["Ga", 0.6667, 0.1667, 0.1759], ["Ga", 0.8333, 0.5, 0.1759], ["Ga", 0.0, 0.8333, 0.1759], ["Ga", 1.0, 0.3333, 0.1759], ["N", 0.0, 0.5, 0.1903], ["N", 0.1667, 0.8333, 0.1903], ["N", 0.0, 0.0, 0.1903], ["N", 0.1667, 0.3333, 0.1903], ["N", 0.3333, 0.6667, 0.1903], ["N", 0.3333, 0.1667, 0.1903], ["N", 0.5, 0.5, 0.1903], ["N", 0.6667, 0.8333, 0.1903], ["N", 0.5, 0.0, 0.1903], ["N", 0.6667, 0.3333, 0.1903], ["N", 0.8333, 0.6667, 0.1903], ["N", 0.8333, 0.1667, 0.1903], ["Ga", 0.0, 0.5, 0.2345], ["Ga", 0.1667, 0.8333, 0.2345], ["Ga", 0.0, 0.0, 0.2345], ["Ga", 0.1667, 0.3333, 0.2345], ["Ga", 0.3333, 0.6667, 0.2345], ["Ga", 0.3333, 0.1667, 0.2345], ["Ga", 0.5, 0.5, 0.2345], ["Ga", 0.6667, 0.8333, 0.2345], ["Ga", 0.5, 0.0, 0.2345], ["Ga", 0.6667, 0.3333, 0.2345], ["Ga", 0.8333, 0.6667, 0.2345], ["Ga", 0.8333, 0.1667, 0.2345], ["N", 0.1667, 0.6667, 0.249], ["N", 0.3333, 1.0, 0.249], ["N", 0.1667, 0.1667, 0.249], ["N", 0.3333, 0.5, 0.249], ["N", 0.5, 0.8333, 0.249], ["N", 0.5, 0.3333, 0.249], ["N", 0.6667, 0.6667, 0.249], ["N", 0.8333, 1.0, 0.249], ["N", 0.6667, 0.1667, 0.249], ["N", 0.8333, 0.5, 0.249], ["N", 0.0, 0.8333, 0.249], ["N", 1.0, 0.3333, 0.249], ["H", 0.3333, 1.0, 0.272], ["H", 0.1667, 0.1667, 0.272], ["H", 0.3333, 0.5, 0.272], ["H", 0.5, 0.8333, 0.272], ["H", 0.6667, 0.6667, 0.272], ["H", 0.6667, 0.1667, 0.272], ["H", 0.8333, 0.5, 0.272], ["H", 0.0, 0.8333, 0.272], ["H", 1.0, 0.3333, 0.272], ["Zr", 0.0762, 0.4345, 0.815], ["O", 0.1413, 0.3638, 0.9047], ["O", 0.2129, 0.3676, 0.8403], ["O", 0.3044, 0.2604, 0.9213], ["O", 0.6125, 0.0863, 0.7239], ["O", 0.982, 0.8745, 0.747], ["O", 0.2625, 0.5271, 0.7854], ["Be", 0.7517, 0.2278, 0.6944], ["O", 0.8091, 0.16, 0.7694], ["O", 0.8368, 0.3278, 0.7225], ["Zr", 0.7153, 0.9889, 0.931], ["O", 0.865, 0.1644, 0.9014], ["Be", 0.4943, 0.6856, 0.9534], ["Zr", 0.8266, 0.4023, 0.8684], ["O", 0.544, 0.1067, 0.8186], ["O", 0.0085, 0.0711, 0.6769], ["Be", 0.5202, 0.1492, 0.7339], ["O", 0.541, 0.7449, 0.7789], ["O", 0.0977, 0.0978, 0.8376], ["O", 0.6686, 0.4756, 0.739], ["O", 0.3188, 0.6629, 0.6773], ["Be", 0.1944, 0.2477, 0.8161], ["Be", 0.1222, 0.226, 0.6919], ["Be", 0.073, 0.5558, 0.7487], ["O", 0.7316, 0.847, 0.6742], ["Zr", 0.5875, 0.606, 0.7559], ["Be", 0.9963, 0.9779, 0.9219], ["O", 0.9974, 0.4324, 0.7718], ["Be", 0.002, 0.9523, 0.8591], ["Zr", 0.1785, 0.8894, 0.7569], ["Be", 0.0993, 0.6304, 0.9448], ["O", 0.1818, 0.661, 0.8222], ["O", 0.6911, 0.6885, 0.9111], ["O", 0.5099, 0.0095, 0.9565], ["O", 0.5027, 0.5482, 0.9572], ["O", 0.4502, 0.8293, 0.8309], ["O", 0.0151, 0.5228, 0.6754], ["Be", 0.5242, 0.336, 0.7444], ["Be", 0.9058, 0.7742, 0.7737], ["Be", 0.6913, 0.6838, 0.6854], ["Zr", 0.0223, 0.6909, 0.8317], ["Be", 0.2547, 0.9496, 0.8805], ["Be", 0.352, 0.2195, 0.7778], ["Be", 0.2724, 0.1178, 0.937], ["O", 0.1316, 0.2568, 0.7846], ["O", 0.1079, 0.0181, 0.953], ["O", 0.9355, 0.23, 0.828], ["O", 0.0255, 0.7748, 0.7925], ["Be", 0.2104, 0.3181, 0.9299], ["Zr", 0.2304, 0.398, 0.7487], ["Be", 0.4436, 0.3701, 0.9069], ["Be", 0.4313, 0.6832, 0.7014], ["O", 0.6651, 0.4357, 0.8473], ["Be", 0.5664, 0.9844, 0.8293], ["O", 0.029, 0.4307, 0.8677], ["O", 0.7072, 0.9999, 0.8238], ["O", 0.1144, 0.3426, 0.6726], ["O", 0.337, 0.2216, 0.8141], ["Zr", 0.1789, 0.7022, 0.7021], ["Be", 0.357, 0.7537, 0.8591], ["Be", 0.5298, 0.9622, 0.7011], ["Be", 0.6861, 0.8519, 0.7111], ["O", 0.8552, 0.9275, 0.9379], ["O", 0.8829, 0.9908, 0.7919], ["O", 0.4092, 0.5598, 0.7236], ["O", 0.838, 0.4036, 0.9149], ["O", 0.1282, 0.3126, 0.9586], ["Be", 0.1222, 0.886, 0.9384], ["O", 0.4842, 0.2415, 0.7152], ["Be", 0.2436, 0.1154, 0.8393], ["O", 0.356, 0.6895, 0.9579], ["O", 0.7157, 0.3299, 0.6753], ["Zr", 0.0264, 0.2154, 0.8686], ["Be", 0.6357, 0.5682, 0.9376], ["O", 0.2163, 0.0891, 0.7628], ["Be", 0.8763, 0.3085, 0.7555], ["O", 0.6484, 0.217, 0.8727], ["O", 0.0925, 0.8621, 0.8644], ["Be", 0.1707, 0.5287, 0.8889], ["Be", 0.9858, 0.758, 0.8883], ["Be", 0.4696, 0.0792, 0.7888], ["O", 0.6559, 0.2957, 0.9596], ["O", 0.9804, 0.8132, 0.919], ["O", 0.4451, 0.4457, 0.8774], ["O", 0.4582, 0.9835, 0.6738], ["O", 0.6885, 0.7152, 0.7207], ["O", 0.0094, 0.4955, 0.962], ["Be", 0.7364, 0.0755, 0.7406], ["Be", 0.8569, 0.036, 0.6879], ["O", 0.3548, 0.9309, 0.7825], ["Zr", 0.3509, 0.8341, 0.9235], ["O", 0.3033, 0.1051, 0.6722], ["O", 0.888, 0.6182, 0.8731], ["O", 0.4164, 0.3783, 0.761], ["O", 0.7974, 0.6303, 0.6755], ["Be", 0.8356, 0.1072, 0.8034], ["O", 0.328, 0.097, 0.8639], ["O", 0.6246, 0.8263, 0.9623], ["O", 0.8268, 0.1668, 0.9595], ["O", 0.5335, 0.8316, 0.7104], ["O", 0.5383, 0.8731, 0.9093], ["O", 0.2814, 0.9187, 0.7178], ["O", 0.9933, 0.6252, 0.7281], ["O", 0.1388, 0.4971, 0.7218], ["O", 0.4972, 0.1979, 0.7669], ["O", 0.6019, 0.4279, 0.9169], ["Be", 0.3083, 0.9714, 0.6827], ["O", 0.914, 0.486, 0.8248], ["O", 0.0759, 0.2272, 0.7269], ["O", 0.3004, 0.313, 0.6978], ["Zr", 0.6636, 0.6003, 0.87], ["O", 0.2607, 0.9744, 0.9176], ["O", 0.1742, 0.8261, 0.6701], ["O", 0.5712, 0.6508, 0.8389], ["O", 0.313, 0.6031, 0.8706], ["Be", 0.3628, 0.2171, 0.6961], ["Zr", 0.0065, 0.0657, 0.7569], ["Be", 0.7058, 0.3875, 0.931], ["O", 0.2128, 0.7074, 0.7539], ["Be", 0.4096, 0.4669, 0.6965], ["Be", 0.3447, 0.4861, 0.8604], ["Zr", 0.7097, 0.8199, 0.816], ["O", 0.7986, 0.1355, 0.6755], ["O", 0.5266, 0.5581, 0.6744], ["Be", 0.8242, 0.7667, 0.933], ["Zr", 0.9643, 0.3277, 0.9327], ["O", 0.7546, 0.699, 0.7843], ["O", 0.7818, 0.642, 0.9576], ["Zr", 0.5169, 0.2334, 0.8465], ["Zr", 0.3561, 0.7395, 0.7902], ["O", 0.1562, 0.7844, 0.9583], ["O", 0.8464, 0.8238, 0.8484], ["O", 0.0177, 0.0432, 0.8895], ["O", 0.3842, 0.1557, 0.962], ["Be", 0.0708, 0.4301, 0.6907], ["O", 0.3197, 0.8489, 0.8785], ["Be", 0.5181, 0.1549, 0.9553], ["O", 0.1598, 0.6289, 0.9141], ["O", 0.8069, 0.0004, 0.7239], ["Zr", 0.8097, 0.495, 0.7067]]}, "definitions": "The barrier for holes is the channel's valence edge less the insulator's, and that for electrons is the insulator's conduction edge less the channel's. By our own rule, the glass's valence edge passes over one filled level for every 20 anions, which in oxides usually puts it 0.2 to 0.7 eV under the highest, and with nitrogen can put it further. Its conduction edge passes over up to as many empty levels that are spread over fewer than ten atoms.", "run_times": ["r²SCAN and HSE06 on the channel's crystal (4 atoms): 11 s on 16 vCPUs (Intel Xeon).", "melt, quench and vibrations of the glass with PET-MAD, 6 runs (124 atoms): 2,640 to 2,899 s each on 4 vCPUs (AMD EPYC).", "r²SCAN relaxation of the glass in the DFT code, 6 runs (124 atoms): 126 to 358 s each on 16 vCPUs (AMD EPYC, Intel Xeon).", "levels of the glass in the DFT code, once with HSE06 and twice with dielectric-dependent PBE0, 6 runs (124 atoms): 159 to 272 s each on 16 vCPUs (AMD EPYC, Intel Xeon).", "melt and quench of the insulator on the channel with PET-MAD, 10 runs (308 atoms): 1,597 to 2,443 s each on 16 vCPUs (AMD EPYC).", "r²SCAN relaxation of the stack in the DFT code, 10 runs (398 atoms): 273 to 1,484 s each on 16 vCPUs (AMD EPYC, Intel Xeon)."]}